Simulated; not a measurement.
{"formula": "Sc3Co2NiSn3", "space_group": "P-62m", "property": "Mössbauer parameters", "of": {"nucleus": "119Sn"}, "method": {"name": "r²SCAN", "program": "dft", "known_error": "In our tests its isomer shifts missed 27 measured ones by 0.12 mm/s on average, and its splittings were typically a quarter off, and too large for tin(II)."}, "notes": ["The parameters are for atoms at rest. Velocities are for the γ ray of 23.87 keV. The splitting has the sign of eQVzz, for the excited level's tabulated quadrupole moment Q of −132 mb (Stone, IAEA, INDC(NDS)-0833, 2021).", "The hyperfine field rests on the calculated magnetic order, leaves out its orbital and dipolar parts, and isn't given as a value. At Sb in Pd₂MnSb it was 15% too large (Phys. Rev. C 13, OSTI 7362589).", "The isomer shift is against CaSnO₃ or SnO₂, from the density at the nucleus by a straight line that is fitted to the measured shifts of 27 sites. How well it ranks similar crystals hasn't been tested.", "Spin–orbit coupling is left out, which can move the gradients at and beside Sn. In our tests it moved some heavy elements' by next to nothing, and Bi's in Bi₂Se₃ by over half.", "The gradients are those of the magnetic state, whose order, uneven filling of the orbitals or slight distortion can give a site a gradient or an asymmetry that the structure's symmetry forbids.", "Where the asymmetry is near 1, the signs and Vzz's axis say little.", "The remaining notes are on the crystal's structure and ground state.", "r²SCAN puts the magnetic metals Cr, Fe and Co too low in energy beside many of their compounds, so one that has been made can seem unstable, most of all where that element is among its competing phases.", "r²SCAN can give a metal moments that are too large, or that the real one lacks, and can choose the wrong order."], "structure": {"cell": {"a": 7.298, "c": 3.414}, "sites": [["Sc", "3f", 0.3949, 0, 0], ["Co", "2d", "1/3", "2/3", 0.5], ["Ni", "1a", 0, 0, 0], ["Sn", "3g", 0.727, 0, 0.5]], "relaxed_in": "r²SCAN", "starting_structure": "a calculated one from the Open Quantum Materials Database"}, "values": {"sites": {"Sn": {"isomer_shift_mm_per_s": 1.65, "quadrupole_splitting_mm_per_s": -1.21, "Vzz_1e21_V_per_m2": 13.2, "asymmetry": 0.81, "Vzz_axis": "along c", "contact_hyperfine_field_T": null}}}, "ground_state": {"method": "r²SCAN", "program": "dft", "energy_above_hull_meV_per_atom": 20, "magnetic_order": "antiferromagnetic"}, "notes_on_the_results": {"notes": ["At Sn the calculation gives a contact hyperfine field of zero.", "By Löwdin's projections, Sn's valence shell holds 1.40 s and 3.19 p electrons, of which the p orbital along the axis of Vzz holds 0.96 electrons, and the two across it 1.12 each on average. These counts move charge from anions to cations, so they compare only between sites with like neighbours, and to about 0.03 electron. In our tests an imbalance of under 0.2 electron followed the gradient poorly. In a few test crystals an s electron was worth about +3.6 mm/s of shift, and a p electron −0.4."]}, "run_times": {"this_property": ["r²SCAN single point with electric field gradients, 2 runs (9 atoms, spin-polarised): 69 s (1,539 k-points) and 2.0 min (2,904 k-points) on 16 vCPUs (AMD EPYC).", "r²SCAN single point (9 atoms, 735 k-points, spin-polarised): 46 s on 16 vCPUs (AMD EPYC).", "Together these used 63 vCPU-minutes."]}}